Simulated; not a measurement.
{"formula": "Mn2CrO4", "space_group": "C2/c", "property": "magnetic ground state among collinear orders", "method": {"name": "r²SCAN+U (U = 1.7 eV on Mn and 1 eV on Cr)", "program": "dft", "known_error": "On oxides and halides with a U in our tests, it told rightly whether a magnet has a net moment or is an antiferromagnet in 158 of 184, missed measured ordered moments by 0.3 μB on average, and gave an order to 10 of 11 that really have none. Its competing phases and elements may have used one too. Put on one zero, their energies agreed within 0.13 meV per atom in nine of ten, but about one magnetic run in fifty ended in another state."}, "notes": ["The moments are spins alone, and a site's is that within a sphere whose radius is about 0.4 of its atom's shortest bond.", "A label such as Mn1 counts that element's sites, in the structure's order.", "In our tests on oxides, the gap in r²SCAN with a U missed measured ones by 0.5 eV on average, and was about as often too wide as too narrow."], "caution": "Some of these results are doubtful; see the notes after them.", "structure": {"cell": {"a": 8.242, "b": 8.425, "c": 5.975, "beta": 132.25}, "sites": [["Mn", "4c", 0.25, 0.25, 0], ["Mn", "4e", 0, 0.3809, 0.25], ["Cr", "4a", 0, 0, 0], ["O", "8f", 0.0181, 0.2354, -0.001], ["O", "8f", 0.2201, 0.0154, 0.954]], "relaxed_in": "r²SCAN+U (U = 1.7 eV on Mn and 1 eV on Cr)", "starting_structure": "a calculated one from the Materials Project"}, "values": {"magnetic_order": "antiferromagnetic", "kind_of_order_is_decided_in_this_method": true, "net_moment_μB_per_formula_unit": 0.0, "site_moments_μB": {"Mn1": [3.35, -3.35], "Mn2": [4.0, -4.0], "Cr": [2.42, -2.42], "O1": [0.08, -0.08, 0.04, -0.04]}, "list_of_orders": [{"order": "the ground state's order (spins opposed in all of the Cr–Mn1 pairs at 2.96 Å, all of the Cr–Cr pairs at 3.01 Å, half of the Mn1–Mn2 pairs at 3.47 Å and all of the Mn2–Mn2 pairs at 3.63 Å)", "energy_meV_per_magnetic_atom": -31}, {"order": "spins opposed in all of the Cr–Mn1 pairs at 2.96 Å, all of the Cr–Cr pairs at 3.01 Å, half of the Mn1–Mn2 pairs at 3.47 Å and none of the Mn2–Mn2 pairs at 3.63 Å", "energy_meV_per_magnetic_atom": -27}, {"order": "spins opposed in half of the Cr–Mn1 pairs at 2.96 Å, none of the Cr–Cr pairs at 3.01 Å, half of the Mn1–Mn2 pairs at 3.47 Å and none of the Mn2–Mn2 pairs at 3.63 Å", "energy_meV_per_magnetic_atom": -21}, {"order": "Cr opposed to Mn (spins opposed in all of the Cr–Mn1 pairs at 2.96 Å, none of the Cr–Cr pairs at 3.01 Å, none of the Mn1–Mn2 pairs at 3.47 Å and none of the Mn2–Mn2 pairs at 3.63 Å)", "energy_meV_per_magnetic_atom": -13.6}, {"order": "parallel spins", "energy_meV_per_magnetic_atom": 0}]}, "measured": ["Measured on CrMn2O4 (spinel): saturation moment per atom 0.154 μB."], "ground_state": {"method": "r²SCAN+U", "program": "dft", "energy_above_hull_meV_per_atom": 7}, "notes_on_the_results": {"notes": ["By their coarse meshes of k-points, the list's energies can be several meV off.", "Spins are opposed in all of the Cr–Mn1 pairs at 2.95 Å and in all of the Cr–Cr pairs at 2.99 Å.", "This is the lowest state found from 21 collinear starts. The list's distances and energies, per Mn or Cr atom, are from rougher runs with fewer k-points, on the structure relaxed from parallel spins. With the two compared states relaxed and with the full k-points, this state lies 33 meV per Mn or Cr atom below parallel spins. The list leaves out further states, from −19.5 up.", "The electrons with a U may settle in several states, and this is the lowest that a search found in this cell."]}}